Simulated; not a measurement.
{"formula": "BaPb2GeCl8", "space_group": "P2/m", "property": "relaxed structure and formation energy", "method": {"name": "r²SCAN+rVV10", "program": "dft"}, "notes": ["The values with spin–orbit coupling rest on a further run, with no atom moved. All the others leave it out. In our tests on four compounds of Pb, formation energies lay 0.12 eV per atom below measured enthalpies on average without the coupling, and 0.03 below with it.", "The hull is built from a list of measured and predicted phases of these elements, in the same method. Most of those were relaxed by a learned potential and then loosely by DFT, which in a few left the potential's cell as it was.", "Without spin–orbit coupling, which lowers free atoms of Tl, Pb, Bi and Po, the cohesive energy is too high.", "A label such as Cl1 counts that element's sites, in the structure's order.", "The formation energy is relative to bcc Ba, fcc Pb, diamond Ge and Cl₂ molecules.", "Our list of phases has no other structure of this formula, so none was compared.", "Without spin–orbit coupling, the gap in r²SCAN+rVV10 of a halide of Tl or Pb is typically about 10% too narrow.", "With spin–orbit coupling a gap in r²SCAN+rVV10 is usually too narrow, so it needn't be nearer the real one than the gap without."], "caution": "Some of these results are doubtful; see the notes after them.", "values": {"formation_energy_eV_per_atom": -1.643, "energy_above_hull_meV_per_atom": 87, "cohesive_energy_eV_per_atom": 3.56, "band_gap_eV": 3.6, "gap_is_direct": false, "least_direct_gap_eV": 3.76, "density_g_per_cm3": 4.49, "volume_Å3_per_atom": 28.0, "magnetic_order": "none", "formation_energy_with_spin_orbit_eV_per_atom": -1.587, "band_gap_with_spin_orbit_eV": 3.14, "least_direct_gap_with_spin_orbit_eV": 3.25, "dimensions_of_bonding": 3, "is_polar": false, "nearest_neighbours_Å": {"Ge–Cl": 2.76, "Pb–Cl": 2.92, "Ba–Cl": 3.05}, "neighbours": {"Ba": "8 Cl (2 at 3.05, 4 at 3.14 and 2 at 3.17 Å) [BaCl₈ cube]", "Pb": "8 Cl at 2.92 to 3.10 Å [PbCl₈ cube]", "Ge": "8 Cl (2 at 2.76, 4 at 2.78 and 2 at 3.28 Å)", "Cl1": "2 Pb at 3.02 Å and 2 Ba at 3.05 and 3.17 Å", "Cl2": "2 Ge at 2.76 and 3.28 Å and 2 Pb at 2.92 Å", "Cl3": "1 Ge at 2.78 Å, 2 Pb at 3.07 and 3.10 Å and 1 Ba at 3.14 Å"}, "lowest_mixture_of_other_formulas": [{"formula": "PbCl2", "space_group": "Pnma", "share_of_atoms": 0.5, "formation_energy_eV_per_atom": -1.464, "structure_is_from": "the Materials Project"}, {"formula": "BaCl2", "space_group": "Pnma", "share_of_atoms": 0.25, "formation_energy_eV_per_atom": -3.03, "structure_is_from": "the Materials Project"}, {"formula": "GeCl4", "space_group": "P2_1/c", "share_of_atoms": 0.208, "formation_energy_eV_per_atom": -1.155, "structure_is_from": "the Materials Project"}, {"formula": "Ge", "share_of_atoms": 0.042}], "energy_above_that_mixture_meV_per_atom": 87}, "structure": {"cell": {"a": 6.923, "b": 9.542, "c": 5.107, "beta": 84.95}, "sites": [["Ba", "1a", 0, 0, 0], ["Pb", "2l", 0.5, 0.2632, 0.5], ["Ge", "1b", 0, 0.5, 0], ["Cl", "2m", 0.2585, 0, 0.4833], ["Cl", "2n", 0.2322, 0.5, 0.5332], ["Cl", "4o", 0.2505, 0.2732, 0.0263]], "relaxed_in": "r²SCAN+rVV10", "before_relaxation": {"source": "a calculated one from the Alexandria database", "space_group": "P2/m", "cell": {"a": 6.652, "b": 8.868, "c": 6.789, "beta": 90.61}, "sites": [["Ba", "1a", 0, 0, 0], ["Pb", "2l", 0.5, 0.2642, 0.5], ["Ge", "1b", 0, 0.5, 0], ["Cl", "2m", 0.281, 0, 0.6457], ["Cl", "2n", 0.2571, 0.5, 0.6864], ["Cl", "4o", 0.2236, 0.279, 0.1638]]}}, "notes_on_the_results": {"notes": ["DFT reaches this structure both by itself and after a learned potential has taken the relaxation's first steps. No distortion of lower symmetry was looked for, except any that an order of spins or orbitals brings, so the crystal may be unstable against one.", "The crystal's relaxation moved far from the starting structure.", "Through its 8 Cl, Ba shares edges with 2 Ba, 8 Pb and 2 Ge. Through its 8 Cl, Pb shares edges with 4 Ba, 4 Pb and 4 Ge. Through its 8 Cl, Ge shares edges with 2 Ba, 8 Pb and 2 Ge.", "No moments survive from a start with parallel spins.", "The band gap is indirect, from the zone-boundary point k = (0.5, 0.5, 0) to a point near k = (0.02, 0.46, −0.22). The least direct gap lies at the zone-boundary point k = (0.5, 0, 0). Here k is in the reciprocal axes of the conventional cell."], "on_the_method": {"known_error": "On compounds with a large volume per atom in our tests, it missed measured formation enthalpies by 0.06 eV per atom and volumes by 1.7% on average. Its competing phases and elements may have used any of our builds. Put on one zero, their energies agreed within 0.13 meV per atom in nine of ten, but about one magnetic run in fifty ended in another state."}}, "run_times": {"relaxation_and_ground_state": ["The learned potential PET-MAD, first guess at the structure, which DFT may not use (12 atoms): 11 s on 4 vCPUs (AMD EPYC).", "r²SCAN+rVV10 single point, 3 runs (12 atoms): from 13 s (16 k-points) to 28 s (24 k-points, spin-polarised) on 4 vCPUs (Intel Xeon), summing to 63 s.", "r²SCAN+rVV10 relaxation, 3 runs (12 atoms): from 10 s (36 k-points, 2 steps) to 23 s (24 k-points, 13 steps) on 16 vCPUs (Intel Xeon), summing to 44 s.", "r²SCAN+rVV10 relaxation, 2 runs (12 atoms, 16 k-points): 18 s (4 steps) and 41 s (11 steps) on 4 vCPUs (Intel Xeon).", "r²SCAN+rVV10 single point with band energies, 2 runs (12 atoms, 36 k-points): 8 s (bands at 45 k-points) and 13 s (bands at 96 k-points) on 16 vCPUs (Intel Xeon).", "r²SCAN+rVV10 single point with band energies (12 atoms, 36 k-points, bands at 15 k-points): 14 s on 4 vCPUs (Intel Xeon).", "r²SCAN+rVV10+SOC single point with band energies, 2 runs (12 atoms, 16 k-points): 10 s (bands at 13 k-points) and 13 s (with a search for the band edges over many further k-points) on 16 vCPUs (Intel Xeon).", "Together these used 33 vCPU-minutes."]}}